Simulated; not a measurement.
{"formula": "BaAuSn2", "space_group": "Cmcm", "property": "Bader charges", "method": {"name": "r²SCAN, with Bader's analysis of the density", "program": "our DFT code", "known_error": "In our tests on over 100 crystals, our DFT code's and VASP's mean charges of an element differed by 0.01 e in the median, and by about 0.3 e at most, in perchlorates, where our DFT code's match a calculation with all the electrons."}, "notes": ["Sites are numbered by element in the order of the structure's list, and are given only where an element's atoms differ by 0.05 e or more.", "A Bader charge is not an oxidation state: in a salt it's usually smaller, and in an alloy it also counts how the atoms share the space.", "Our own script averages the atoms' charges, and gives any maximum of the density on a bond between two like atoms of a non-metal or metalloid to those atoms.", "Electrons between the atoms, as in an electride, count as an atom's unless the density has a maximum there.", "The values leave out spin–orbit coupling."], "structure": {"cell": {"a": 4.932, "b": 19.897, "c": 4.797}, "sites": [["Ba", "4c", 0, 0.1085, 0.25], ["Au", "4c", 0, 0.3224, 0.25], ["Sn", "4c", 0, 0.4599, 0.25], ["Sn", "4c", 0, 0.7503, 0.25]], "relaxed_in": "r²SCAN", "starting_structure": "a calculated one from the Alexandria database"}, "values": {"mean_charges_e": {"Ba": 1.29, "Au": -1.08, "Sn": -0.11}, "charges_of_unlike_sites_e": {"Sn1": -0.48, "Sn2": 0.27}, "mean_basin_volumes_Å3": {"Ba": 28.5, "Au": 28.6, "Sn": 30.3}}, "ground_state": {"method": "r²SCAN", "program": "our DFT code", "energy_above_hull_meV_per_atom": 0, "magnetic_order": "none"}, "run_times": {"this_property": ["Our DFT code, r²SCAN single point with Bader charges (8 atoms, 384 k-points): 32 s on 4 vCPUs (AMD EPYC)."]}}